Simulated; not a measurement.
{"series": "added H (1/12 for each (1×1) cell), on bare bcc (110) faces of the class: metal", "what_changes": "the material, and with it the slab's cell and thickness", "about": "These values are gathered from the members' own records, and the series may have further members that aren't given here. A pair of members is compared in the methods that have both. The methods disagree on it if two put it in opposite orders, each by more than any stated margin, and it's otherwise too close to tell if one is within that margin. Signs are counted likewise. A percentage is null where the mean size is within the margin. Agreement between methods doesn't show that they're right.", "quantities": [{"quantity": "the mean energy of 1/2 H₂(g) → H(surface), in eV", "methods_and_checks": ["r²SCAN+rVV10, on the lowest structures that a search on learned potentials and DFT's relaxations found. A mean or a change counts from the starting surface. RPBE and rev-vdW-DF2 are single points on the r²SCAN+rVV10 structures and lattice, and of those only rev-vdW-DF2 has dispersion. The cell keeps the untreated lattice, so a modified layer can be strained. Energies have no zero-point, thermal or spin–orbit terms, and none is a barrier. Against measurements, r²SCAN+rVV10 overbound atoms on metals by a mean 12% of their bonds (28% for halogens), where RPBE erred by 5%, and its shifts of levels were off by 38%. Both missed our marks."], "members": [{"member": "bare Mo(110), at 1.2 per nm²", "note": "The added atoms lie on the surface, and break none of its back bonds.", "r²SCAN+rVV10": -0.8, "RPBE": -0.58, "rev-vdW-DF2": -0.7}, {"member": "bare Nb(110), at 1.1 per nm²", "note": "The added atoms lie on the surface, and break none of its back bonds.", "r²SCAN+rVV10": -1.07, "RPBE": -0.81, "rev-vdW-DF2": -0.93}, {"member": "bare W(110), at 1.2 per nm²", "note": "The added atoms lie on the surface, and break none of its back bonds.", "r²SCAN+rVV10": -0.85, "RPBE": -0.6, "rev-vdW-DF2": -0.71}], "agreement": {"margin": 0.03, "all methods": {"on_each_member's_sign": {"agree": 3, "disagree": 0}, "on_each_pair's_order": {"agree": 2, "disagree": 0, "too_close_to_tell": 1}}, "RPBE against r²SCAN+rVV10": {"on_each_member's_sign": {"agree": 3, "disagree": 0}, "on_each_pair's_order": {"agree": 2, "disagree": 0, "too_close_to_tell": 1}, "mean_difference": 0.243, "mean_absolute_difference_as_percent_of_the_mean_size": 26.8, "mean_absolute_difference_in_changes_between_members_as_percent_of_their_mean_size": 14.8}, "rev-vdW-DF2 against r²SCAN+rVV10": {"on_each_member's_sign": {"agree": 3, "disagree": 0}, "on_each_pair's_order": {"agree": 2, "disagree": 0, "too_close_to_tell": 1}, "mean_difference": 0.127, "mean_absolute_difference_as_percent_of_the_mean_size": 14.0, "mean_absolute_difference_in_changes_between_members_as_percent_of_their_mean_size": 14.8}}}, {"quantity": "the change of the work function, in eV", "methods_and_checks": ["r²SCAN+rVV10, on the lowest structures that a search on learned potentials and DFT's relaxations found. A mean or a change counts from the starting surface. RPBE and rev-vdW-DF2 are single points on the r²SCAN+rVV10 structures and lattice, and of those only rev-vdW-DF2 has dispersion. The cell keeps the untreated lattice, so a modified layer can be strained. Energies have no zero-point, thermal or spin–orbit terms, and none is a barrier. Against measurements, r²SCAN+rVV10 overbound atoms on metals by a mean 12% of their bonds (28% for halogens), where RPBE erred by 5%, and its shifts of levels were off by 38%. Both missed our marks."], "members": [{"member": "bare Mo(110), at 1.2 per nm²", "r²SCAN+rVV10": 0.01, "RPBE": 0.02, "rev-vdW-DF2": 0.01}, {"member": "bare Nb(110), at 1.1 per nm²", "r²SCAN+rVV10": -0.03, "RPBE": -0.02, "rev-vdW-DF2": -0.02}, {"member": "bare W(110), at 1.2 per nm²", "r²SCAN+rVV10": -0.03, "RPBE": -0.02, "rev-vdW-DF2": -0.02}], "agreement": {"margin": 0.03, "all methods": {"on_each_member's_sign": {"agree": 0, "disagree": 0, "too_close_to_tell": 3}, "on_each_pair's_order": {"agree": 0, "disagree": 0, "too_close_to_tell": 3}}, "RPBE against r²SCAN+rVV10": {"on_each_member's_sign": {"agree": 0, "disagree": 0, "too_close_to_tell": 3}, "on_each_pair's_order": {"agree": 2, "disagree": 0, "too_close_to_tell": 1}, "mean_difference": 0.01, "mean_absolute_difference_as_percent_of_the_mean_size": null, "mean_absolute_difference_in_changes_between_members_as_percent_of_their_mean_size": null}, "rev-vdW-DF2 against r²SCAN+rVV10": {"on_each_member's_sign": {"agree": 0, "disagree": 0, "too_close_to_tell": 3}, "on_each_pair's_order": {"agree": 0, "disagree": 0, "too_close_to_tell": 3}, "mean_difference": 0.00667, "mean_absolute_difference_as_percent_of_the_mean_size": null, "mean_absolute_difference_in_changes_between_members_as_percent_of_their_mean_size": null}}}]}